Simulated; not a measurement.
{"material": "amorphous Hf₅₁La₂₄Nb₂₀Zr₅ oxide", "family": "amorphous high-κ oxides", "design": {"base": "Hf", "second": "La", "second_percent": 24, "third": "Zr", "third_percent": 5, "fourth": "Nb", "fourth_percent": 20, "nitrogen": 0}, "nominal_atomic_percent": {"Hf": 17.11, "La": 8.05, "Nb": 6.71, "O": 66.44, "Zr": 1.68}, "method": "One cell of this glass, which learned potentials quenched from the melt and DFT then relaxed. One cell's values scatter about the glass's. Springs kept the hot anions from pairing. So fast a quench leaves more disorder than a real glass has, and the composition may really crystallise or unmix. VASP then calculated the cells in r²SCAN+rVV10 at one k-point, without spin. A cell counts as relaxed if no force is over 0.15 eV/Å. A learned potential proposes how the ions follow a strain or a field, and directions in which it slides are pinned. That can leave one cell's modulus a fifth too high. The moduli are Voigt's averages, an upper bound. Neighbours are counted within 1.32 times the cation's usual distance to its three nearest anions, and their means are over the cations. The mean bond length averages each kind of bond's median. The formation energy is from the elements' crystals and molecules, whose runs had their own cutoff and k-meshes, with no correction. The electrons' responses are plain r²SCAN's. The spectrum is of independent electrons on a finer mesh, with the empty bands raised by HSE06's shift. Tauc's line is fitted where α is 30,000 to 200,000 per cm, and no gap is given where it ends well below the cells' lowest transitions. The index is at 633 nm, from ε∞ in a finite field, with that spectrum's dispersion.", "check_against_measurements": {"summary": "Against measurements on dense films and bulk glasses of oxides and oxynitrides, this method's mean error, and its root-mean-square error in a change, were: density 1% low and 5% (45 cases); Young's modulus 18% low and 21% (29 cases); index 1% high and 3% (34 cases); dielectric constant κ 3% low and 37% (76 cases); Tauc gap 13% low and 23% (31 cases, and 1 with no value). Over amorphous materials of all sorts, they were 1% high and 2% for 50 bond lengths, and 1% high and 13% for 53 coordination numbers. No formation energy or thermal conductivity was compared.", "properties": {"density": {"bar": "met", "least_change_taken_as_resolved": "12%"}, "Young's modulus": {"bar": "missed, with an error in a change of 21% (23% among films), against a bar of 11% and 64% for predicting no change", "least_change_taken_as_resolved": "26%"}, "refractive index": {"bar": "missed, with an error in a change of 4.1% among films, against a bar of 3.5% and 19% for predicting no change", "least_change_taken_as_resolved": "7%"}, "dielectric constant κ": {"bar": "missed, with an error in a change of 37% (45% among films), against a bar of 15% and 90% for predicting no change", "least_change_taken_as_resolved": "57%"}, "Tauc gap": {"bar": "missed, with an error in a change of 23%, against a bar of 9% and 39% for predicting no change", "least_change_taken_as_resolved": "26%"}, "mean bond length": {"bar": "missed, with an error in a change of 2.7% among films, against a bar of 2% and 22% for predicting no change", "least_change_taken_as_resolved": "4%"}, "mean coordination number": {"bar": "missed, with an error in a change of 13% (15% among films), against a bar of 10% and 69% for predicting no change", "least_change_taken_as_resolved": "17%"}}}, "atoms_in_the_cell": {"Hf": 17, "La": 8, "Nb": 6, "O": 65, "Zr": 2}, "density_g_per_cm3": 7.42, "youngs_modulus_gpa": 111.42, "mean_coordination": 6.424, "mean_bond_length_angstrom": 2.19, "formation_energy_ev_per_atom": -3.589, "bulk_modulus_gpa": 103.156, "shear_modulus_gpa": 42.205, "failures": [], "structure_from_the_learned_potential": {"cubic_cell_side_angstrom": 11.021, "positions_angstrom": {"Hf": [[6.784, 1.234, 9.475], [6.575, 2.017, 1.645], [2.887, 1.693, 2.164], [2.872, 3.929, 10.735], [1.851, 3.042, 5.488], [1.33, 6.525, 5.268], [0.704, 4.31, 2.672], [9.848, 7.372, 2.657], [9.915, 1.849, 7.415], [5.461, 3.34, 4.421], [3.144, 8.338, 7.797], [10.315, 9.353, 5.304], [2.236, 10.462, 4.914], [6.669, 7.276, 2.389], [4.678, 0.427, 6.652], [3.685, 0.308, 10.165], [0.834, 4.276, 8.339]], "La": [[1.269, 7.19, 10.462], [8.623, 4.502, 4.85], [4.211, 5.244, 7.368], [8.482, 10.114, 0.666], [9.964, 1.256, 3.581], [6.798, 7.551, 6.117], [5.813, 7.958, 9.917], [9.573, 3.136, 10.859]], "Nb": [[8.989, 6.097, 8.58], [4.075, 9.332, 2.178], [0.738, 9.947, 1.536], [6.477, 4.635, 10.555], [3.66, 5.802, 2.336], [0.63, 10.715, 9.023]], "O": [[10.727, 1.357, 9.407], [8.023, 1.337, 0.126], [7.08, 3.183, 9.354], [2.947, 1.215, 5.626], [10.805, 8.431, 0.962], [9.872, 3.701, 8.357], [4.867, 3.821, 11.004], [5.746, 1.423, 5.263], [10.371, 9.335, 3.232], [10.936, 5.946, 1.85], [0.369, 0.123, 5.062], [10.864, 6.238, 8.568], [0.329, 4.506, 4.607], [4.566, 7.369, 2.892], [10.438, 7.165, 4.677], [0.891, 4.48, 10.41], [8.719, 10.74, 4.91], [3.147, 5.931, 0.528], [3.977, 9.427, 9.562], [6.193, 10.102, 6.364], [8.37, 5.717, 6.887], [5.465, 1.157, 0.021], [3.734, 10.913, 1.214], [10.486, 10.705, 7.375], [0.842, 2.545, 7.135], [1.305, 8.869, 8.575], [10.238, 3.169, 2.131], [8.275, 7.983, 1.478], [2.431, 8.529, 1.689], [1.486, 2.399, 3.575], [1.837, 10.936, 2.876], [7.461, 3.697, 0.971], [6.78, 8.678, 3.986], [5.988, 5.671, 9.046], [2.835, 3.775, 8.746], [3.413, 9.914, 6.523], [1.265, 8.704, 5.411], [5.72, 8.969, 1.283], [4.997, 4.73, 2.906], [5.147, 7.727, 7.645], [8.146, 6.306, 3.381], [2.554, 3.852, 1.857], [6.153, 6.266, 0.693], [10.497, 0.289, 1.374], [4.944, 1.009, 8.526], [6.237, 4.824, 5.511], [8.888, 8.642, 6.556], [9.447, 2.445, 5.591], [4.727, 2.092, 2.707], [8.076, 7.732, 8.811], [2.276, 0.49, 8.681], [1.483, 10.344, 10.866], [7.233, 2.957, 3.508], [7.134, 10.111, 9.637], [4.168, 10.089, 3.876], [3.056, 7.034, 6.187], [3.681, 3.763, 5.447], [2.632, 1.941, 0.162], [7.354, 0.385, 2.559], [9.913, 9.741, 9.746], [8.545, 5.297, 10.201], [2.915, 6.653, 8.941], [8.189, 0.857, 7.979], [2.187, 5.965, 3.522], [1.591, 5.016, 6.641]], "Zr": [[8.654, 9.819, 8.225], [6.836, 10.658, 4.472]]}}, "structure_relaxed_by_dft": {"cubic_cell_side_angstrom": 10.986, "positions_angstrom": {"Hf": [[6.78, 1.216, 9.507], [6.568, 1.962, 1.716], [2.906, 1.697, 2.15], [2.816, 3.935, 10.629], [1.847, 3.031, 5.487], [1.33, 6.506, 5.245], [0.727, 4.29, 2.649], [9.807, 7.349, 2.598], [9.826, 1.841, 7.372], [5.469, 3.342, 4.45], [3.125, 8.274, 7.829], [10.233, 9.301, 5.25], [2.208, 10.421, 4.922], [6.636, 7.212, 2.352], [4.619, 0.405, 6.677], [3.677, 0.323, 10.137], [0.733, 4.271, 8.28]], "La": [[1.117, 7.077, 10.442], [8.666, 4.525, 4.82], [4.164, 5.153, 7.481], [8.528, 10.063, 0.722], [9.831, 1.239, 3.571], [6.732, 7.426, 6.103], [5.889, 7.994, 9.901], [9.557, 3.089, 10.833]], "Nb": [[8.817, 6.029, 8.594], [4.07, 9.308, 2.207], [0.791, 9.958, 1.511], [6.559, 4.649, 10.436], [3.655, 5.776, 2.308], [0.641, 10.706, 8.974]], "O": [[10.713, 1.397, 9.36], [7.991, 1.314, 0.218], [7.216, 3.135, 9.358], [2.907, 1.198, 5.648], [10.76, 8.462, 0.956], [9.74, 3.683, 8.303], [4.763, 4.167, 10.207], [5.704, 1.407, 5.302], [10.195, 9.343, 3.18], [10.981, 5.965, 1.818], [0.334, 0.099, 5.008], [10.724, 6.182, 8.576], [0.316, 4.507, 4.572], [4.547, 7.348, 2.885], [10.395, 7.141, 4.596], [0.837, 4.447, 10.374], [8.64, 10.709, 4.985], [3.06, 5.911, 0.536], [3.989, 9.388, 9.535], [6.113, 10.015, 6.397], [8.458, 5.789, 6.78], [5.413, 1.304, 0.059], [3.769, 10.889, 1.22], [10.455, 10.676, 7.345], [0.758, 2.531, 7.064], [1.29, 8.842, 8.597], [10.169, 3.203, 2.155], [8.222, 7.896, 1.383], [2.408, 8.522, 1.724], [1.515, 2.417, 3.56], [1.88, 10.896, 2.874], [7.251, 3.694, 0.973], [6.76, 8.584, 3.984], [6.596, 5.731, 8.831], [2.665, 3.663, 8.646], [3.359, 9.842, 6.538], [1.238, 8.658, 5.364], [5.71, 8.938, 1.295], [5.008, 4.699, 2.882], [5.095, 7.588, 7.721], [8.13, 6.25, 3.297], [2.595, 3.823, 1.812], [6.044, 6.225, 0.639], [10.53, 0.354, 1.366], [4.961, 1.003, 8.536], [6.229, 4.861, 5.505], [8.825, 8.608, 6.529], [9.388, 2.448, 5.553], [4.722, 2.086, 2.753], [8.182, 7.776, 8.884], [2.301, 0.5, 8.622], [1.549, 10.388, 10.834], [7.235, 2.922, 3.533], [7.133, 10.096, 9.674], [4.199, 10.073, 3.909], [3.042, 6.991, 6.198], [3.705, 3.729, 5.508], [2.679, 1.96, 0.14], [7.362, 0.326, 2.621], [9.92, 9.792, 9.735], [8.639, 5.256, 10.339], [2.808, 6.539, 8.92], [8.132, 0.84, 7.969], [2.215, 5.906, 3.53], [1.558, 4.991, 6.605]], "Zr": [[8.648, 9.788, 8.198], [6.761, 10.57, 4.514]]}}, "run_times": ["melt and quench on the learned potential PET-MAD-S 1.6 (with VASP's single points, to correct its pressure), 6 runs (98 to 102 atoms): 5,123 to 7,052 s each on 4 vCPUs (AMD EPYC).", "r²SCAN+rVV10 relaxation in VASP, 6 runs (98 to 102 atoms): 839 to 1,383 s each on 16 vCPUs (AMD EPYC, Intel Xeon).", "r²SCAN response to a field in VASP, 4 runs (98 to 102 atoms): 1,797 to 4,821 s each on 16 vCPUs (AMD EPYC, Intel Xeon).", "r²SCAN response to a field in VASP (again, by damped steps, as the Born charges had missed their sum rule) (98 atoms): 6,436 s on 16 vCPUs (AMD EPYC).", "r²SCAN+rVV10 force constants in VASP, 4 runs (98 to 102 atoms): 916 to 3,582 s each on 16 vCPUs (AMD EPYC, Intel Xeon).", "r²SCAN+rVV10 elastic constants in VASP, 5 runs (98 to 102 atoms): 1,879 to 3,783 s each on 16 vCPUs (AMD EPYC).", "HSE06 levels in VASP, 4 runs (98 to 102 atoms): 392 to 514 s each on 16 vCPUs (AMD EPYC, Intel Xeon).", "r²SCAN optical spectrum in VASP, 4 runs (98 to 102 atoms): 663 to 1,320 s each on 16 vCPUs (AMD EPYC, Intel Xeon).", "r²SCAN+rVV10 elastic constants in VASP, with no result: 2,139 s on 16 vCPUs (AMD EPYC)."]}